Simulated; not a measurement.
{"formula": "SrRhIn2Al2", "space_group": "Pmma", "property": "optical response and colour of a metal", "method": {"name": "r²SCAN", "program": "dft", "known_error": "In our tests on 21 metals, its reflectance near 633 nm missed the measured one by 4 percentage points in the median, but by 19 to 28 in copper, TiN and AuAl₂, and in an earlier test by 38 in VN."}, "notes": ["The spectrum is that of independent particles, without local fields or spin–orbit coupling. The free electrons' damping isn't calculated, but taken as 0.1 eV. The transitions between bands are smeared by 0.1 eV, and their lifetimes, which would smooth peaks and dips, are left out.", "A reflectance is a flat surface's at normal incidence, and the colour is that of its mirror reflection in daylight. They and ε are means over polarisations. The film is free-standing and has that mean ε, and the sunlight is AM1.5G. The sphere is far smaller than the wavelength, and a value for a range is a mean over photon energy.", "The lowest plasmon is taken as the first energy at which ε₁ rises through zero with an ε₂ under 2, or under 5 if that zero is sharp. The strongest peak of energy loss can lie far higher. Over 8 eV ε₁ often grazes zero, so the plasmon can be many eV wide, and another zero could have counted. Its energy hasn't been tested against measurement."], "structure": {"cell": {"a": 8.344, "b": 4.217, "c": 7.356}, "sites": [["Sr", "2e", 0.25, 0, 0.3921], ["Rh", "2e", 0.25, 0, 0.844], ["In", "4j", 0.0541, 0.5, 0.7092], ["Al", "2a", 0, 0, 0], ["Al", "2f", 0.25, 0.5, 0.0444]], "relaxed_in": "r²SCAN", "starting_structure": "a calculated one from the Open Quantum Materials Database"}, "values": {"unscreened_plasma_energy_of_free_electrons_eV": 3.65, "least_unscreened_plasma_energy_over_polarisations_eV": 3.01, "polarisation_of_plasmon_and_onset": "along b", "lowest_plasmon_eV": 13.1, "interband_onset_eV": null, "reflectance_percent": {"450 nm": 61, "550 nm": 60, "633 nm": 56, "650 nm": 56}, "permittivity_at_633_nm": {"ε1": 8.2, "ε2": 29}, "interband_ε2": {"0.5 eV": 41, "0.75 eV": 17, "1 eV": 11, "1.25 eV": 17, "1.5 eV": 21, "2 eV": 29, "3 eV": 14, "5 eV": 7.4}, "colour_CIELAB": {"L*": 81, "a*": -3, "b*": -2, "C*": 3}, "sunlight_absorbed_by_an_opaque_piece_percent": 45, "daylight_through_a_10_nm_film_percent": 14, "width_of_hyperbolic_range_eV": 0.0, "absorption_of_a_small_sphere_in_water_um2_per_um3": {"400 to 700 nm": 12, "700 to 1350 nm": 4.7}, "mean_interband_ε2_from_800_to_2500_nm": 18}, "ground_state": {"method": "r²SCAN", "program": "dft", "energy_above_hull_meV_per_atom": 117, "magnetic_order": "none"}, "notes_on_the_results": {"notes": ["The free electrons' plasma energy is 3.65 eV (3.0 along a, 4.5 along b and 3.3 along c). The plasmon is given for light polarised along b, where the crystal conducts best. That polarisation's ε₁ first rises through zero at 1.09 eV, but with an ε₂ of 9.3 that is too damped to count as a plasmon. The lowest zero that is sharp, or has little loss, is the plasmon at 13.10 eV.", "Up to 8 eV, the mean ε₂ of the transitions between bands has a local peak of 30 at 2.2 eV. For light polarised along b, the ε₂ of the transitions between bands is already over 1 at 0.3 eV, the lowest energy that is looked at, so no onset is given. A clear window, in which it stays under 1 just above the plasmon, is looked for only where the plasmon lies under 5 eV.", "At 633 nm, by axis, ε is 8.4 + 37i along a, 12 + 22i along b and 4.3 + 28i along c. Depending on the polarisation, it reflects 61% along a, 50% along b and 57% along c, a contrast of 10 points by the unrounded values.", "Between 0.5 and 5 eV, a small sphere of it in water absorbs with its most prominent peak at 1.02 eV, where its cross-section for each volume is 6.6 μm² per μm³ and ε is −3.8 + 9.6i for the polarisation that absorbs most. By 5 eV that cross-section has risen further, to 72. The sphere's plasmon needs ε₁ near −3.5 and a small ε₂.", "From 0.70 eV to 1.08 eV, ε₁ is negative for one polarisation and positive for another, and that is the widest of several such stretches. But to count as hyperbolic it has to be larger in size than ε₂ in both, and no such range is 0.05 eV wide. Within that stretch it comes nearest at 0.90 eV, where ε is −3.2 + 16i along a, −12 + 12i along b and 13 + 13i along c."]}, "run_times": {"this_property": ["r²SCAN single point with independent-particle optics (12 atoms, 240 k-points, 120-point k-mesh for the optics, 154 bands, k·p interpolation between the k-points): 96 s on 4 vCPUs (Intel Xeon)."]}}